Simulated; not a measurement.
{"formula": "TiCu3Au4", "space_group": "Pmma", "property": "orbital make-up of the electronic states", "method": {"name": "r²SCAN, with Löwdin's projections of the states", "program": "our DFT code", "known_error": "In our tests on 61 crystals, our DFT code and VASP agreed within 0.05 eV on a centre and 1 point on a share nine times in ten, but another choice of orbitals often changes a share by 10 to 60% of itself, and typically moves a centre by 0.1 eV, or by 0.3 for an early metal's d and 0.7 for a metal's p."}, "notes": ["Our DFT code projects the states on free atoms' orbitals, made orthogonal by Löwdin's method, and our own script averages over energy, so counts and shares are approximate.", "A shell's centre is the mean energy of the middle 80% of its filled states, over all its element's atoms, and its marks are the means around their 10% and 90% points. Its count includes its share of the bonds, so a formally empty shell has one too.", "Energies are from the Fermi level, and states are counted down to −12 eV, or −17 for Ti 3d. A shell may have gaps between its marks, so its centre is a mean and needn't be a level. Weight in a distant band can pull a mark far out, and the centre too.", "Densities of states are of both spins, and are converged to about 5%, except beside narrow peaks and in dips. Those at the Fermi level are averaged over about 0.1 eV, so beside a steep edge they take in its tail.", "The rest of the states lies in shells that aren't named, such as most elements' outer s, or in no orbital, as between the atoms. Most metals' empty p shells aren't projected on, so their neighbours' counts and shares take in part of that weight.", "These states are calculated without spin–orbit coupling, which would split Au 5d."], "structure": {"cell": {"a": 9.08, "b": 5.726, "c": 4.638}, "sites": [["Ti", "2a", 0, 0, 0], ["Cu", "2b", 0, 0.5, 0], ["Cu", "2e", 0.25, 0, 0.383], ["Cu", "2f", 0.25, 0.5, 0.389], ["Au", "4h", 0, 0.2545, 0.5], ["Au", "4k", 0.25, 0.2541, 0.8961]], "relaxed_in": "r²SCAN", "starting_structure": "a calculated one from the Alexandria database"}, "values": {"filled_shells": {"Ti 3d": {"electrons_per_atom": 2.9, "centre_eV": -2.45, "lower_mark_eV": -6.3, "upper_mark_eV": -0.2}, "Cu 3d": {"electrons_per_atom": 9.8, "centre_eV": -2.67, "lower_mark_eV": -4.5, "upper_mark_eV": -1.9}, "Au 5d": {"electrons_per_atom": 9.7, "centre_eV": -5.2, "lower_mark_eV": -6.7, "upper_mark_eV": -2.9}}, "states_at_the_fermi_level_per_eV_per_atom": 0.49, "mean_states_per_eV_per_atom_in_ranges_from_the_fermi_level": {"−1.5 to 0 eV": 0.42, "−0.3 to 0 eV": 0.4, "0 to 0.3 eV": 0.61, "0 to 1.5 eV": 0.64}, "shares_at_the_fermi_level_percent": {"Ti 3d": 48, "Au 5d": 11, "Cu 3d": 7, "the rest": 34}, "states_at_the_fermi_level_per_eV_per_atom_of_its_element": {"Ti 3d": 1.9, "Cu 3d": 0.088, "Au 5d": 0.11}}, "ground_state": {"method": "r²SCAN", "program": "our DFT code", "energy_above_hull_meV_per_atom": 55, "magnetic_order": "none"}, "notes_on_the_results": {"notes": ["Within 1.5 eV of the Fermi level the density of states, per eV and atom and averaged over about 0.1 eV, is highest (0.85) at +1.20 eV. Within 1.5 eV of the Fermi level it is lowest (0.27) at −0.40 eV."]}, "run_times": {"this_property": ["Our DFT code, r²SCAN single point with density of states (16 atoms, 192 k-points, 1,344-point k-mesh for the density of states): 66 s on 16 vCPUs (Intel Xeon)."]}}